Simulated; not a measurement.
{"formula": "HgAl2Te4", "space_group": "I-4", "property": "electric field gradients and quadrupole couplings", "method": {"name": "r²SCAN+rVV10", "program": "dft", "known_error": "These runs use's own PAW data, which differ from the ground state's."}, "notes": ["The gradients are for atoms at rest. Vzz is the tensor's principal value of largest size. A coupling is the size of eQVzz/h, for the isotope's tabulated quadrupole moment Q (Stone, IAEA, INDC(NDS)-0833, 2021). A site's number counts its element's sites in the structure's order.", "Spin–orbit coupling is left out, which can move the gradients at and beside Hg and Te. In our tests it moved some heavy elements' by next to nothing, and Bi's in Bi₂Se₃ by over half.", "We haven't compared a gradient at Hg with measurement, so the known error doesn't cover it.", "The remaining notes are on the crystal's structure and ground state.", "The gap in r²SCAN+rVV10 is typically 20 to 30% too narrow, by our tests.", "With spin–orbit coupling a gap in r²SCAN+rVV10 is usually too narrow, so it needn't be nearer the real one than the gap without."], "structure": {"cell": {"a": 6.176, "c": 11.795}, "sites": [["Hg", "2a", 0, 0, 0], ["Al", "2b", 0, 0, 0.5], ["Al", "2c", 0, 0.5, 0.25], ["Te", "8g", 0.2243, 0.2465, 0.6386]], "relaxed_in": "r²SCAN+rVV10", "starting_structure": "a calculated one from the Materials Project"}, "values": {"sites": {"Hg": {"Vzz_1e21_V_per_m2": 2.18, "asymmetry": 0.0, "Vzz_axis": "along c", "isotope": "201Hg", "quadrupole_coupling_size_MHz": 20.4, "highest_NQR_line_MHz": 10.2}, "Al1": {"Vzz_1e21_V_per_m2": -0.46, "asymmetry": 0.0, "isotope": "27Al", "quadrupole_coupling_size_MHz": 1.62, "highest_NQR_line_MHz": 0.486}, "Al2": {"Vzz_1e21_V_per_m2": 0.49, "asymmetry": 0.0, "isotope": "27Al", "quadrupole_coupling_size_MHz": 1.75, "highest_NQR_line_MHz": 0.526}, "Te": {"Vzz_1e21_V_per_m2": -22.4, "asymmetry": 0.13}}}, "ground_state": {"method": "r²SCAN+rVV10", "program": "dft", "energy_above_hull_meV_per_atom": 0, "magnetic_order": "none"}, "run_times": {"this_property": ["r²SCAN+rVV10 single point with electric field gradients (7 atoms, 200 k-points): 24 s on 4 vCPUs (Intel Xeon)."]}}